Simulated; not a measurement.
{"formula": "TlSrUCl6", "space_group": "P-31c", "property": "effective masses", "method": {"name": "r²SCAN+U without spin–orbit coupling or phonons, as the bare bands' conductivity masses, averaged over each edge's carriers at 300 K", "program": "The DFT code and BoltzTraP2 26.3.1"}, "notes": ["A carrier's mass is the harmonic mean over directions.", "The distance to the next band is the least at one k-point, among the states within 0.1 eV of the edge.", "A density-of-states mass is that of one band with both spins which would hold as many carriers.", "The moments are held in their order, which a real crystal may have lost at 300 K. Another order, even of nearly the same energy, can halve or double a heavy mass.", "Values are capped at 50 mₑ. A heavier mass is only rough, and the interpolation's noise can make it far too light.", "These masses can depend strongly on the U, and with the same U two codes differed by a quarter in one of our tests. Real carriers in such a crystal may hop as small polarons, which are left out.", "In reality an actinide's 5f bands are much changed by spin–orbit coupling and by correlation, which are left out, so the figures for any edge that is made of them are only a rough guide.", "The remaining notes are on the crystal's structure and ground state.", "The ground state's moments on uranium are the spins alone, without the orbital moments that spin–orbit coupling brings. The real moments on uranium, and their order, may be quite different, or they may vanish.", "In our tests on UO₂, CeO₂ and CeF₃, the gap in r²SCAN+U was about 1 to 3 eV too narrow (against the measured gaps in Chen and Kaltsoyannis, J. Phys. Chem. C 126, 11426, 2022; Lukens et al., Chemical Science, 2023; and Itoh et al., Journal of Luminescence, 2009).", "With spin–orbit coupling a gap in r²SCAN+U is usually too narrow, so it needn't be nearer the real one than the gap without.", "r²SCAN+U can choose the wrong magnetic order, or give one to a crystal that really has none."], "caution": "Some of these results are doubtful; see the notes after them.", "values": {"electron_mass_mₑ": 4.4, "electron_masses_by_direction_mₑ": {"in the ab plane": 4.0, "along c": 5.7}, "electron_density_of_states_mass_mₑ": 3.9, "effective_density_of_conduction_states_at_300_K_per_cm3": 1.9e+20, "conduction_bottom_at": "M", "distance_to_the_next_conduction_band_of_its_spin_eV": 0.0, "distance_to_the_conduction_bottom_of_the_other_spin_eV": 0.19, "hole_mass_mₑ": "over 50", "hole_masses_by_direction_mₑ": {"in the ab plane": "over 50", "along c": "over 50"}, "hole_density_of_states_mass_mₑ": 33, "effective_density_of_valence_states_at_300_K_per_cm3": 4.7e+21, "valence_top_at": "M", "distance_to_the_next_valence_band_of_its_spin_eV": 0.0, "distance_to_the_valence_top_of_the_other_spin_eV": 2.49}, "structure": {"cell": {"a": 7.501, "c": 13.031}, "sites": [["Tl", "2b", 0, 0, 0], ["Sr", "2c", "1/3", "2/3", 0.25], ["U", "2d", "2/3", "1/3", 0.25], ["Cl", "12i", 0.0122, 0.3715, 0.6323]], "relaxed_in": "r²SCAN+U (U = 1 eV on uranium)", "starting_structure": "a calculated one from the Alexandria database"}, "ground_state": {"method": "r²SCAN+U", "program": "dft", "energy_above_hull_meV_per_atom": 63, "magnetic_order": "ferromagnetic", "kind_of_order_is_decided_in_this_method": false}, "notes_on_the_results": {"notes": ["Holes, whose edge lies at M: 460 mₑ in the ab plane and 330 along c, with a harmonic mean of 400. Their density-of-states mass, that of one band with both spins which would hold as many carriers as all their valleys do, is 32.8 mₑ. At the edge's own wavevector, the next band of its spin lies 0.01 eV lower. Among the states within 0.1 eV of the edge, that vertical distance falls to zero. The other spin's edge lies about 2.49 eV lower.", "A check of the slopes at some points suggests that the interpolation makes the holes about 8% too heavy.", "The remaining notes are on the crystal's structure and ground state.", "The magnetic order is undecided, since the lowest states are too close to rank with confidence. The spins lie 7.5 Å or more apart and hardly couple, so they would be paramagnetic at all but the lowest temperatures.", "The gap depends on the order: in r²SCAN+U and on the same k-points, another state, with opposed spins and no net moment, has a gap that is 0.07 eV wider."], "on_the_method": {"known_error": "We have no test on magnets or on bands as narrow as its electrons' and holes', whose masses depend strongly on the functional and the U, and whose real carriers often hop as small polarons."}}, "run_times": {"this_property": ["r²SCAN+U single point with band energies, 5 runs (18 atoms, 75 k-points, spin-polarised): from 30 s (bands at 3 k-points) to 6.0 min (bands at 320 k-points) on 16 vCPUs (Intel Xeon), summing to 13 min.", "BoltzTraP2, band interpolation and Boltzmann transport (18 atoms, 21 bands, 98 irreducible k-points): 6 s on 4 vCPUs (AMD EPYC).", "Together these used 3.5 vCPU-hours."]}}